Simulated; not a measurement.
{"formula": "Ba2SrTe3", "space_group": "Immm", "property": "orbital make-up of the electronic states", "method": {"name": "r²SCAN+rVV10, with Löwdin's projections of the states", "program": "our DFT code", "known_error": "In our tests on 61 crystals, our DFT code and VASP agreed within 0.05 eV on a centre and 1 point on a share nine times in ten, but another choice of orbitals often changes a share by 10 to 60% of itself, and typically moves a centre by 0.1 eV, or by 0.3 for an early metal's d and 0.7 for a metal's p."}, "notes": ["Our DFT code projects the states on free atoms' orbitals, made orthogonal by Löwdin's method, and our own script averages over energy, so counts and shares are approximate.", "A shell's centre is the mean energy of the middle 80% of its filled states, over all its element's atoms, and its marks are the means around their 10% and 90% points. Its count includes its share of the bonds, so a formally empty shell has one too.", "Energies are from the valence-band top, and states are counted down to −17 eV. A shell may have gaps between its marks, so its centre is a mean and needn't be a level. Weight in a distant band can pull a mark far out, and the centre too.", "The shares of the highest filled and the lowest empty state are means over any states that are degenerate with them. Those within 0.3 eV can differ, since a flatter band nearby can outweigh that state.", "The rest of the states lies in shells that aren't named, such as most elements' outer s, or in no orbital, as between the atoms. Most metals' empty p shells aren't projected on, so their neighbours' counts and shares take in part of that weight.", "The empty d shells of Ba and Sr are projected on for the shares, and not for the counts.", "The d shells of Ba and Sr are wide enough to take in part of the neighbours' states, so their weight in the filled states can be too high.", "These states are calculated without spin–orbit coupling, which would split Ba 5p and Te 5p.", "The remaining notes are on the crystal's structure and ground state.", "The gap in r²SCAN+rVV10 is typically 20 to 30% too narrow, by our tests.", "With spin–orbit coupling a gap in r²SCAN+rVV10 is usually too narrow, so it needn't be nearer the real one than the gap without."], "values": {"filled_shells": {"Ba 5p": {"electrons_per_atom": 6.0, "centre_eV": -12.55, "lower_mark_eV": -12.7, "upper_mark_eV": -12.1}, "Te 5s": {"electrons_per_atom": 1.9, "centre_eV": -9.41, "lower_mark_eV": -10.1, "upper_mark_eV": -9.2}, "Te 5p": {"electrons_per_atom": 5.4, "centre_eV": -1.06, "lower_mark_eV": -1.9, "upper_mark_eV": -0.5}}, "shares_within_0.3_eV_of_the_valence_band_top_percent": {"Te 5p": 91, "Ba 5d": 5, "Sr 4d": 2, "the rest": 2}, "shares_within_0.3_eV_of_the_conduction_band_bottom_percent": {"Ba 5d": 70, "Sr 4d": 24, "Te 5p": 2, "the rest": 3}, "shares_of_the_highest_filled_state_percent": {"Te 5p": 98, "the rest": 2}, "shares_of_the_lowest_empty_state_percent": {"Ba 5d": 72, "Sr 4d": 25, "the rest": 3}}, "structure": {"cell": {"a": 4.873, "b": 6.917, "c": 14.644}, "sites": [["Ba", "4i", 0, 0, 0.3322], ["Sr", "2a", 0, 0, 0], ["Te", "2d", 0.5, 0, 0.5], ["Te", "4j", 0.5, 0, 0.1593]], "relaxed_in": "r²SCAN+rVV10", "starting_structure": "a calculated one from the Alexandria database"}, "ground_state": {"method": "r²SCAN+rVV10", "program": "our DFT code", "energy_above_hull_meV_per_atom": 11, "magnetic_order": "none"}, "notes_on_the_results": {"notes": ["The highest energy at which Ba 5p holds most of the states is −12.40 eV, and the next band begins 2.50 eV above that."]}, "run_times": {"this_property": ["Our DFT code, r²SCAN+rVV10 single point with density of states, 2 runs (6 atoms, 6×6×6 k-mesh, 12×12×12 k-mesh for the density of states): 29 to 35 s each on 16 vCPUs (AMD EPYC).", "Of these, the runs added for the analysis of the shells (methods run: r²SCAN+rVV10) used 9.3 vCPU-minutes.", "Of these, the runs added for the analysis of the band edges (methods run: r²SCAN+rVV10) used 7.7 vCPU-minutes.", "A calculation may also rest on runs that weren't added for it."]}}